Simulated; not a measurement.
{"formula": "K2Y(CO3)(PO4)", "space_group": "P2_1/m", "property": "band gap", "method": {"name": "HSE06, without phonons or spin–orbit coupling, but for the values that name the coupling", "program": "dft"}, "notes": ["Coordinates of k are in the reciprocal axes of the conventional cell."], "structure": {"cell": {"a": 5.632, "b": 7.079, "c": 10.014, "beta": 90.3}, "sites": [["K", "4f", 0.2575, 0.0194, 0.2159], ["Y", "2e", 0.2044, 0.25, 0.622], ["C", "2e", 0.2565, 0.25, 0.8935], ["P", "2e", 0.7107, 0.25, 0.4331], ["O", "2e", 0.0473, 0.25, 0.8375], ["O", "2e", 0.2894, 0.25, 0.0166], ["O", "2e", 0.4337, 0.25, 0.8083], ["O", "2e", 0.4352, 0.25, 0.4393], ["O", "2e", 0.8121, 0.25, 0.5776], ["O", "4f", 0.2034, 0.5707, 0.6389]], "relaxed_in": "r²SCAN", "starting_structure": "a calculated one from the Materials Project"}, "values": {"band_gap_eV": 6.27, "gap_type": "indirect", "valence_top_at": "zone-boundary point k = (0.5, 0, 0)", "conduction_bottom_at": "Γ", "least_direct_gap_eV": 6.32, "least_direct_gap_at": "Γ", "band_gap_with_spin_orbit_eV": 6.27}, "ground_state": {"method": "r²SCAN", "program": "dft", "energy_above_hull_meV_per_atom": 54, "band_gap_eV": 5.14, "magnetic_order": "none"}, "notes_on_the_results": {"notes": ["Spin–orbit coupling doesn't change the gap in r²SCAN on this structure, and so is taken not to change HSE06's."], "on_the_method": {"known_error": "In our tests on 19 crystals other than halides to which it gave over 6 eV, HSE06 missed the measured gap, mostly an edge of absorption, by 0.65 eV on average, and was usually too narrow."}}, "run_times": {"this_property": ["HSE06 single point with band energies (24 atoms, 18 k-points, bands at 6 k-points): 14 s on 16 vCPUs (AMD EPYC).", "r²SCAN+SOC single point with band energies (24 atoms, 24 k-points, with a search for the band edges over many further k-points): 12 s on 16 vCPUs (AMD EPYC).", "Together these used 6.9 vCPU-minutes.", "Of these, the runs added for a study of the band edges with spin–orbit coupling (methods run: r²SCAN+SOC) used 3.2 vCPU-minutes.", "A calculation may also rest on runs that weren't added for it."]}}